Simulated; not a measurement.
{"material": "amorphous InGaZnO₄", "defect": "Pd in place of In", "method": "These results are calculated by density functional theory, in the hybrid HSE06 unless a key names another functional. The film is modelled by 6 periodic cells, with no surface, which were chosen from 8 for a low energy and a wide gap. First the learned potential PET-MAD-S 1.6 quenched them from the melt at about 60 K/ps, with springs to keep hot anions from pairing. r²SCAN then aged each by keeping whichever of over 100 local disturbances lowered it, and r²SCAN+rVV10 relaxed it to zero stress. Plain r²SCAN then relaxed its atoms once more. Each site is a random In atom of a cell. The film only relaxes about the defect, and isn't melted or annealed with it, so an impurity that was there during growth may be bonded otherwise. Our plane-wave PAW DFT code relaxed each charge at fixed volume and spin, first in r²SCAN (500 eV) from distorted starts and from the neighbouring charges' structures, and then in HSE06 (450 eV) from the best of those, at the k-point (¼, ¼, ¼), with Γ too for the band edges. Spin–orbit coupling and zero-point motion are left out. Charged cells have Kumagai and Oba's correction, and vertical levels that of Gake et al., both in our own code, with the film's dielectric constants from perturbation theory in r²SCAN, at Γ in one to three of its cells.", "known_error": "In our tests, mostly on vacancies, H and main-group guests in oxides and nitrides, a site's thermodynamic level in HSE06 moved by 0.05 eV in VASP at the same structures (root mean square), by 0.2 in a cell four times as large, and by 0.2 with 60% more starts, which moved a mean of six sites by 0.1. Most hardly moved, and a few by 1 eV or more. Those starts moved HSE06's vertical levels by 0.4 eV, and formation energies in both HSE06 and r²SCAN by 0.2, apart from two sites in Si₃N₄. Where we compared them, HSE06's gaps of such cells lay from about 1.5 eV under measured ones (SiO₂ and AlN) to about 1 over (Nb₂O₅), so whether a level near an edge is in a real film's gap isn't settled.", "check_against_measurements": "In HSE06, eleven vertical levels in amorphous oxides were 0.9 eV from measured absorption, photoemission and detrapping energies (root mean square), which misses our bar of 0.6, though an absorption also has the attraction that these leave out. The error in a change was 1.2 eV, against 2.1 for predicting none. HSE06's thermodynamic levels in two silicate glasses failed against redox potentials in melts: under 80% of pairs were in order, and changes were worse than predicting none. A melt compensates each charge and these cells don't, and the errors follow the defect's charge, by about 1 eV for each unit.", "definitions": "A level is the Fermi level at which two relaxed charges are equal in energy, whatever barrier lies between them. A vertical level keeps the atoms of its first charge, and has no attraction between electron and hole. Each method's edges are its own highest filled and lowest empty levels of the same cell with nothing added. They can be tail states, and they and the film's own traps can lie on the miscoordinated atoms that a fast quench leaves. U is the level at which a charge gains an electron less that at which it loses one. It is given only at sites where every carrier is on or beside the defect, and the spin on the Pd changes in both steps with no bond between anions made or broken, so its mean needn't be the difference of the mean levels. A carrier counts as spread if under about half of it lies in a sphere of 15 atoms' volume. So small a cell can't hold a shallow, hydrogen-like state. A state with no unpaired electron is spin-restricted. Each method has its own state of each charge, which is the lowest that it found, except that one with a spread carrier has to be 0.7 eV lower to count, and one with a carrier trapped elsewhere 0.5 eV. Charges that weren't tried can be lower, as the film itself can trap further carriers. A bond is any contact within 0.45 Å of the covalent radii's sum that no third atom bridges at over 80°. Formation energies have the Fermi level at the method's own valence edge, and exchange atoms with fcc Pd and tetragonal In. They leave out what the glass itself gained, where undoing the defect shows a gain. If the Pd held all the change, its formal valence would be the charge plus 3. An atom's spin or share is that in its Voronoi cell.", "charges_tried": ["+1", "0", "−1", "−2", "−3"], "site": "2 of 6", "place_angstrom": [0.11, 2.49, 3.29], "bonds_of_the_In_that_was_there_in_r2scan": "O at 2.09, O at 2.13, O at 2.14, O at 2.15, O at 2.25 Å", "the_host_cells_atoms_by_number_of_bonds_in_r2scan": {"Ga": {"4": 6, "5": 8, "6": 1}, "In": {"5": 10, "6": 5}, "O": {"3": 24, "4": 36}, "Zn": {"4": 9, "5": 6}}, "structure_before_relaxing_made_from_the_r2scan_host": {"lattice_angstrom": [[10.762, 0.066, 0.097], [0.063, 10.805, 0.177], [0.095, 0.18, 10.939]], "positions_angstrom": {"Ga1": [2.59, 1.94, 9.95], "Ga2": [9.46, 5.18, 1.3], "Ga3": [8.39, 5.13, 3.94], "Ga4": [1.26, 4.55, 8.1], "Ga5": [6.29, 9.72, 11.12], "Ga6": [4.01, 0.73, 1.12], "Ga7": [6.74, 2.55, 2.58], "Ga8": [10.68, 6.8, 5.81], "Ga9": [8.2, 8.57, 4.91], "Ga10": [0.87, 7.82, 10.65], "Ga11": [3.27, 10.95, 4.59], "Ga12": [10.82, 9.31, 8.26], "Ga13": [5.03, 8.96, 6.16], "Ga14": [10.84, 10.17, 5.41], "Ga15": [7.65, 3.0, 7.92], "In16": [9.28, 6.02, 9.02], "In17": [4.53, 4.32, 8.61], "In18": [1.58, 4.73, 0.12], "In19": [3.79, 6.86, 1.08], "In20": [5.02, 1.25, 7.4], "In21": [2.47, 7.81, 7.76], "In22": [6.45, 4.66, 0.59], "In23": [7.12, 6.26, 6.6], "In24": [5.58, 7.35, 9.18], "In25": [9.94, 1.98, 0.24], "In26": [10.5, 1.49, 8.12], "In27": [7.66, 9.73, 8.04], "In28": [9.11, 10.71, 2.88], "In29": [1.54, -0.77, 1.87], "O30": [0.79, 1.58, 9.8], "O31": [6.65, 2.2, 6.33], "O32": [8.01, 4.81, 7.81], "O33": [10.56, 5.55, 7.14], "O34": [3.7, 5.92, 4.23], "O35": [1.93, 3.27, 3.97], "O36": [2.5, 5.78, 7.56], "O37": [8.74, 2.41, 9.47], "O38": [5.19, 3.3, 3.35], "O39": [0.21, 6.23, 1.0], "O40": [3.24, 0.99, 2.78], "O41": [0.17, 4.73, 9.59], "O42": [0.91, 6.65, 4.17], "O43": [9.47, 10.35, 9.03], "O44": [1.7, 10.01, 4.28], "O45": [2.45, 6.85, 10.43], "O46": [6.78, 5.02, 4.88], "O47": [5.78, 6.3, 1.88], "O48": [5.98, 2.78, 8.81], "O49": [10.55, 3.63, 1.44], "O50": [3.52, 1.16, 5.84], "O51": [9.92, 0.97, 4.46], "O52": [4.34, 8.73, 8.19], "O53": [4.11, 3.74, 6.53], "O54": [4.89, 8.53, 10.82], "O55": [5.25, 6.01, 7.52], "O56": [10.02, 9.07, 4.0], "O57": [6.51, 7.97, 5.59], "O58": [0.98, 3.03, 7.03], "O59": [4.65, 9.75, 4.46], "O60": [8.87, 6.41, 2.65], "O61": [7.66, 8.47, 0.38], "O62": [3.41, 2.37, 0.53], "O63": [7.3, 1.08, 3.52], "O64": [8.87, 6.82, 5.34], "O65": [8.54, 0.46, 0.73], "O66": [9.07, 2.29, 6.86], "O67": [7.85, 4.05, 2.41], "O68": [2.81, 10.54, 0.41], "O69": [7.53, 7.61, 8.38], "O70": [5.66, 10.69, 1.51], "O71": [9.84, 4.11, 4.41], "O72": [6.04, 10.35, 6.89], "O73": [6.3, 2.59, 0.79], "O74": [10.92, 0.94, 1.97], "O75": [0.5, 8.24, 6.59], "O76": [1.64, 9.1, 9.21], "O77": [10.29, 7.79, 9.43], "O78": [2.63, 3.78, 9.35], "O79": [3.59, 0.92, 8.82], "O80": [8.37, 5.52, 10.86], "O81": [0.57, 10.71, 7.01], "O82": [2.87, 4.91, 1.76], "O83": [3.44, 7.96, 5.93], "O84": [5.09, 5.59, 10.27], "O85": [6.61, 10.75, 9.64], "O86": [8.71, 9.92, 6.14], "O87": [10.83, 8.96, 1.07], "O88": [7.55, 9.1, 3.23], "O89": [2.63, 8.15, 2.28], "Zn90": [9.31, 9.74, 10.92], "Zn91": [3.38, 3.04, 2.48], "Zn92": [2.5, 2.79, 5.85], "Zn93": [7.36, 7.53, 2.01], "Zn94": [2.01, 5.19, 3.55], "Zn95": [7.1, 1.61, 10.35], "Zn96": [2.75, 7.88, 4.16], "Zn97": [6.07, 10.35, 3.41], "Zn98": [5.56, 3.35, 5.28], "Zn99": [5.35, 5.39, 3.52], "Zn100": [10.04, 3.86, 6.28], "Zn101": [10.63, 7.55, 2.73], "Zn102": [8.13, 1.13, 5.47], "Zn103": [3.49, 9.87, 9.66], "Zn104": [3.84, 5.79, 6.11], "Pd105": [0.11, 2.49, 3.29]}}, "gap_in_hse06_ev": 2.61, "gap_in_r2scan_ev": 1.39, "levels": [{"charges": "+1/0", "above_valence_edge_in_hse06_ev": 0.65, "below_conduction_edge_in_hse06_ev": 1.96, "above_valence_edge_in_r2scan_ev": -0.01}, {"charges": "0/−1", "above_valence_edge_in_hse06_ev": 1.49, "below_conduction_edge_in_hse06_ev": 1.12, "above_valence_edge_in_r2scan_ev": 0.87}, {"charges": "−1/−2", "above_valence_edge_in_hse06_ev": 3.47, "below_conduction_edge_in_hse06_ev": -0.85, "above_valence_edge_in_r2scan_ev": 2.64, "notes_on_hse06": ["Here it lies above the conduction edge, so charge −2 is at best metastable."]}, {"charges": "−2/−3", "above_valence_edge_in_hse06_ev": 4.61, "below_conduction_edge_in_hse06_ev": -2.0, "above_valence_edge_in_r2scan_ev": 3.49, "notes_on_hse06": ["Here it lies above the conduction edge, so charge −3 is at best metastable."]}], "vertical_levels": [{"from_charge": "+1", "to_charge": "0", "above_valence_edge_in_hse06_ev": 2.0, "below_conduction_edge_in_hse06_ev": 0.61}, {"from_charge": "0", "to_charge": "−1", "above_valence_edge_in_hse06_ev": 2.58, "below_conduction_edge_in_hse06_ev": 0.03}, {"from_charge": "−1", "to_charge": "0", "above_valence_edge_in_hse06_ev": 0.56, "below_conduction_edge_in_hse06_ev": 2.05}, {"from_charge": "−2", "to_charge": "−1", "above_valence_edge_in_hse06_ev": 2.13, "below_conduction_edge_in_hse06_ev": 0.49}, {"from_charge": "−3", "to_charge": "−2", "above_valence_edge_in_hse06_ev": 2.82, "below_conduction_edge_in_hse06_ev": -0.21, "notes_on_hse06": ["Here it lies within the conduction band."]}], "u_by_charge_in_hse06_ev": {"0": 0.84, "−1": 1.97, "−2": 1.14}, "states_in_hse06": [{"charge": "+1", "unpaired_electrons": 0, "carriers": "on or beside the defect", "lowest_of_the_charges_tried_at_fermi_levels": "below 0.65 eV", "formation_energy_in_r2scan_ev": 4.13, "correction_included_in_hse06_ev": 0.15, "bonds_of_the_added_Pd": "O at 1.92, O at 1.97, O at 1.98, O at 2.02, O at 2.05 Å", "other_minima": [{"uncorrected_energy_over_this_in_hse06_ev": 0.26, "unpaired_electrons": 2, "carriers": "some trapped elsewhere in the film"}, {"uncorrected_energy_over_this_in_hse06_ev": 1.46, "unpaired_electrons": 4, "carriers": "some trapped elsewhere in the film"}], "unpaired_electrons_tried_in_either_method": [0, 2, 4], "starts": {"HSE06": 3, "r²SCAN": 21}, "largest_force_ev_per_angstrom": 0.03, "relaxed_positions_of_atoms_that_moved_over_0.15_angstrom": {"Ga13": [5.08, 8.95, 5.94], "In20": [5.26, 1.03, 7.75], "In26": [10.35, 1.43, 8.17], "O31": [6.57, 2.12, 6.43], "O32": [7.85, 4.84, 7.93], "O33": [10.46, 5.41, 7.13], "O34": [3.58, 5.73, 4.32], "O35": [1.58, 3.13, 3.55], "O36": [2.3, 5.84, 7.47], "O38": [5.1, 3.19, 3.42], "O40": [3.23, 0.94, 2.63], "O50": [3.76, 1.19, 5.69], "O51": [10.0, 1.13, 4.44], "O52": [4.22, 8.76, 8.34], "O53": [3.99, 3.59, 6.78], "O54": [5.0, 8.41, 10.9], "O58": [0.93, 2.93, 7.2], "O59": [4.72, 9.8, 4.31], "O62": [3.53, 2.36, 0.41], "O70": [5.75, 10.71, 1.39], "O79": [3.35, 1.07, 8.55], "Zn91": [3.29, 3.0, 2.35], "Zn92": [2.59, 2.13, 6.83], "Zn94": [1.88, 5.08, 3.52], "Zn96": [2.73, 7.72, 4.17], "Zn97": [6.15, 10.35, 3.28], "Zn98": [5.07, 2.76, 5.34], "Zn99": [5.32, 5.26, 3.67], "Zn100": [10.2, 3.69, 6.16], "Zn103": [3.3, 9.92, 9.58], "Zn104": [3.72, 5.5, 6.19], "Pd105": [-0.18, 2.5, 3.11]}}, {"charge": "0", "unpaired_electrons": 1, "carriers": "on or beside the defect", "lowest_of_the_charges_tried_at_fermi_levels": "above 0.65 eV and below 1.49 eV", "formation_energy_in_r2scan_ev": 4.12, "bonds_of_the_added_Pd": "O at 1.98, O at 2.01, O at 2.05, O at 2.11, O at 2.27 Å", "atoms_with_most_spin": [{"atom": "Pd105", "spin": 0.58}, {"atom": "O35", "spin": 0.27, "from_the_added_atom_angstrom": 2.3, "bonds": "Zn at 1.96, Zn at 2.03, Zn at 2.06, Pd at 2.27 Å"}], "other_minima": [{"uncorrected_energy_over_this_in_hse06_ev": 0.3, "unpaired_electrons": 1}], "unpaired_electrons_tried_in_either_method": [1, 3], "starts": {"HSE06": 2, "r²SCAN": 12}, "largest_force_ev_per_angstrom": 0.032, "relaxed_positions_of_atoms_that_moved_over_0.15_angstrom": {"Zn100": [10.16, 3.77, 6.19], "Pd105": [-0.17, 2.46, 3.15]}}, {"charge": "−1", "unpaired_electrons": 0, "carriers": "on or beside the defect", "lowest_of_the_charges_tried_at_fermi_levels": "above 1.49 eV", "formation_energy_in_r2scan_ev": 4.99, "correction_included_in_hse06_ev": 0.13, "bonds_of_the_added_Pd": "O at 2.00, O at 2.03, O at 2.06, O at 2.10 Å", "other_minima": [{"uncorrected_energy_over_this_in_hse06_ev": 0.63, "unpaired_electrons": 2}], "unpaired_electrons_tried_in_either_method": [0, 2], "starts": {"HSE06": 2, "r²SCAN": 13}, "largest_force_ev_per_angstrom": 0.034, "relaxed_positions_of_atoms_that_moved_over_0.15_angstrom": {"O35": [2.07, 3.35, 4.06], "Zn100": [10.29, 3.7, 6.07], "Pd105": [-0.35, 2.39, 3.03]}}, {"charge": "−2", "unpaired_electrons": 1, "carriers": "on or beside the defect", "formation_energy_in_r2scan_ev": 7.63, "correction_included_in_hse06_ev": 0.56, "bonds_of_the_added_Pd": "O at 2.21, O at 2.22, O at 2.23, O at 2.29 Å", "atoms_with_most_spin": [{"atom": "Pd105", "spin": 0.79}], "other_minima": [{"uncorrected_energy_over_this_in_hse06_ev": 0.9, "unpaired_electrons": 3, "carriers": "some away from the defect"}], "unpaired_electrons_tried_in_either_method": [1, 3], "starts": {"HSE06": 2, "r²SCAN": 13}, "largest_force_ev_per_angstrom": 0.038, "relaxed_positions_of_atoms_that_moved_over_0.15_angstrom": {"Ga1": [2.58, 2.09, 9.84], "Ga13": [5.09, 8.97, 5.92], "O32": [7.83, 4.83, 7.93], "O33": [10.46, 5.42, 7.1], "O35": [2.14, 3.38, 4.12], "O36": [2.33, 5.86, 7.31], "O40": [3.38, 1.07, 2.79], "O49": [10.6, 3.68, 1.23], "O52": [4.17, 8.71, 8.41], "O54": [4.97, 8.42, 10.95], "O57": [6.51, 7.91, 5.46], "O59": [4.72, 9.8, 4.3], "O70": [5.66, 10.8, 1.38], "O71": [9.95, 4.33, 4.33], "O72": [5.92, 10.22, 6.96], "O74": [10.92, 0.77, 1.9], "O78": [2.69, 3.89, 9.26], "O83": [3.44, 8.18, 5.93], "Zn97": [6.12, 10.46, 3.26], "Zn100": [10.3, 3.67, 6.02], "Zn103": [3.3, 9.92, 9.65], "Pd105": [-0.2, 2.45, 3.11]}}, {"charge": "−3", "unpaired_electrons": 0, "carriers": "on or beside the defect", "formation_energy_in_r2scan_ev": 11.12, "correction_included_in_hse06_ev": 1.22, "bonds_of_the_added_Pd": "O at 2.06, O at 2.13, Zn at 2.38 Å", "other_minima": [{"uncorrected_energy_over_this_in_hse06_ev": -0.64, "unpaired_electrons": 2, "carriers": "some away from the defect"}, {"uncorrected_energy_over_this_in_hse06_ev": -0.39, "unpaired_electrons": 0, "carriers": "some spread over the cell"}], "unpaired_electrons_tried_in_either_method": [0, 2], "starts": {"HSE06": 3, "r²SCAN": 15}, "largest_force_ev_per_angstrom": 0.021, "relaxed_positions_of_atoms_that_moved_over_0.15_angstrom": {"Ga1": [2.59, 2.08, 9.85], "Ga7": [6.86, 2.63, 2.6], "Ga8": [10.65, 6.65, 5.74], "Ga12": [10.71, 9.22, 8.22], "Ga13": [5.07, 8.99, 5.93], "Ga14": [10.93, 10.05, 5.39], "In25": [10.05, 1.91, 0.37], "O32": [7.83, 4.82, 7.93], "O35": [2.21, 3.41, 4.12], "O36": [2.35, 5.84, 7.31], "O40": [3.37, 1.07, 2.77], "O49": [10.61, 3.67, 1.23], "O51": [9.9, 0.69, 4.5], "O52": [4.15, 8.69, 8.41], "O54": [4.98, 8.41, 10.94], "O59": [4.71, 9.82, 4.31], "O70": [5.66, 10.78, 1.38], "O71": [10.14, 4.75, 4.41], "O72": [5.88, 10.23, 6.99], "O74": [10.91, 0.7, 1.89], "O76": [1.51, 9.03, 9.18], "O83": [3.43, 8.19, 5.92], "O86": [8.58, 9.87, 6.22], "Zn97": [6.12, 10.45, 3.26], "Zn100": [10.22, 3.71, 6.13], "Zn103": [3.29, 9.92, 9.62], "Zn104": [3.83, 5.64, 6.09], "Pd105": [-0.59, 2.6, 3.89]}}]}